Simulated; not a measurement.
{"formula": "Cu2GeS3", "space_group": "Imm2", "property": "relaxed structure and formation energy", "method": {"name": "r²SCAN", "program": "dft", "known_error": "On compounds other than oxides and halides in our tests, it missed measured formation enthalpies by 0.06 eV per atom and volumes by 1.6% on average. Its competing phases and elements may have used any of our builds. Put on one zero, their energies agreed within 0.13 meV per atom in nine of ten, but about one magnetic run in fifty ended in another state."}, "notes": ["A learned potential took the relaxation's first steps, and DFT finished it. No distortion of lower symmetry was looked for, except any that an order of spins or orbitals brings, so the crystal may be unstable against one.", "The hull is built from a list of measured and predicted phases of these elements, in the same method. Most of those were relaxed by a learned potential and then loosely by DFT, which in a few left the potential's cell as it was.", "In our tests the cohesive energies of 22 transition metals missed by 0.4 eV per atom on average, and a compound carries its elements' errors in proportion.", "A label such as S1 counts that element's sites, in the structure's order.", "The formation energy is relative to fcc Cu, diamond Ge and orthorhombic S₈.", "r²SCAN puts Cu's and Ag's filled d levels too high, so such a compound's gap is typically 0.6 to 1.1 eV too narrow, and can close."], "caution": "Some of these results are doubtful; see the notes after them.", "values": {"formation_energy_eV_per_atom": -0.408, "energy_above_hull_meV_per_atom": 11, "cohesive_energy_eV_per_atom": 3.83, "band_gap_eV": 0.0, "states_at_fermi_level_per_eV_per_atom": 0.04, "unenhanced_sommerfeld_coefficient_mJ_per_K2_per_mol_of_atoms": 0.08, "density_g_per_cm3": 4.47, "volume_Å3_per_atom": 18.3, "magnetic_order": "none", "dimensions_of_bonding": 3, "is_polar": true, "nearest_neighbours_Å": {"Ge–S": 2.21, "Cu–S": 2.27}, "neighbours": {"Cu": "4 S (2 at 2.27, 1 at 2.28 and 1 at 2.30 Å) [CuS₄ tetrahedron]", "Ge": "4 S (2 at 2.21 and 2 at 2.36 Å) [GeS₄ tetrahedron, angles 105 to 115°]", "S1": "2 Cu at 2.30 Å and 2 Ge at 2.36 Å", "S2": "1 Ge at 2.21 Å and 3 Cu (2 at 2.27 and 1 at 2.28 Å)"}, "shortest_distances_of_other_pairs_Å": {"Cu–Ge": 3.62, "Cu–Cu": 3.7, "Ge–Ge": 3.75}, "lowest_mixture_of_other_formulas": [{"formula": "Cu5Ge2S7", "space_group": "C2", "share_of_atoms": 0.933, "formation_energy_eV_per_atom": -0.427, "structure_is_by_analogy": true}, {"formula": "GeS2", "space_group": "P2_1/c", "share_of_atoms": 0.05, "formation_energy_eV_per_atom": -0.402, "structure_is_from": "the Materials Project"}, {"formula": "Ge", "share_of_atoms": 0.017}], "energy_above_that_mixture_meV_per_atom": 11}, "measured": ["Measured on Cu2GeS3 (Cc): band gap 1.59 eV (exciton photoluminescence).", "Measured on Cu2GeS3 (Cc): band gap 1.65 eV (powder, 295 K, quantum-efficiency edge).", "Measured on Cu2GeS3 (α, tetragonal): density 4.46 g/cm³ (experimental).", "Measured on Cu2GeS3 (low-temperature): density 4.46 g/cm³.", "Measured on Cu2GeS3 (high-temperature, F-43m): density 4.45 g/cm³.", "Measured on Cu2GeS3 (Cc): formation enthalpy -226 kJ/mol (298 K, EMF).", "Measured on Cu2GeS3 (Cc): formation enthalpy -213.7 kJ/mol (298 K, EMF)."], "structure": {"cell": {"a": 3.748, "b": 11.105, "c": 5.277}, "sites": [["Cu", "4d", 0, 0.3334, 0], ["Ge", "2a", 0, 0, 0.0304], ["S", "2b", 0, 0.5, 0.2591], ["S", "4d", 0, 0.1678, 0.2562]], "relaxed_in": "r²SCAN", "before_relaxation": {"source": "a calculated one from the Materials Project", "space_group": "Imm2", "cell": {"a": 3.745, "b": 11.107, "c": 5.27}, "sites": [["Cu", "4d", 0, 0.3333, 0], ["Ge", "2a", 0, 0, 0.0307], ["S", "2b", 0, 0.5, 0.2591], ["S", "4d", 0, 0.1678, 0.256]]}}, "notes_on_the_results": {"notes": ["The states at the Fermi level are averaged over about 0.1 eV. Its bands overlap so little that this average may be what gives it most of them, so they and the Sommerfeld coefficient are only rough.", "Through its 4 S, Cu shares corners with 7 Cu (Cu–S–Cu 107 to 111°) and 5 Ge. Through its 4 S, Ge shares corners with 10 Cu and 2 Ge (Ge–S–Ge 105°).", "Another structure of this formula, one from the Materials Project in space group Cc, lies 2 meV per atom below the crystal, which counts as a tie, and has nearly the same volume.", "The relaxed crystal is itself among the listed phases, one from the Materials Project, and the Materials Project or the COD lists a sample in its space group.", "No lower state came from starting with parallel spins.", "Any gap is under 0.05 eV, as the valence and conduction bands touch or nearly do."]}, "run_times": {"relaxation_and_ground_state": ["r²SCAN single point, 5 runs (6 atoms): from 9 s (72 k-points, spin-polarised) to 16 s (960 k-points) on 4 vCPUs, summing to 64 s.", "r²SCAN relaxation (6 atoms, 360 k-points, 6 steps): 18 s on 4 vCPUs (AMD EPYC).", "r²SCAN single point with band energies, 2 runs (6 atoms, 432 k-points): 12 s (bands at 328 k-points) and 19 s (bands at 1,175 k-points) on 16 vCPUs (AMD EPYC).", "r²SCAN single point with band energies (6 atoms, 432 k-points, bands at 12 k-points): 10 s on 4 vCPUs (AMD EPYC).", "Together these used 14 vCPU-minutes."]}}